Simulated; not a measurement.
{"material": "Pt₃Sn on 4H-SiC(0001)", "family": "contacts to silicon carbide", "design": {"semiconductor": "4H-SiC", "face": "(0001)", "contact": "Pt3Sn"}, "name": "Pt₃Sn on 4H-SiC(0001)", "semiconductor": "4H-SiC", "semiconductor_face": "(0001)", "contact": "Pt3Sn", "contact_structure": "relaxed from COD 1523555", "contact_space_group": "Pm-3m", "spin": "none, so any magnetic order is left out", "terminating_element": null, "segregated_element": null, "method": "Periodic cells of alternating semiconductor and contact, each with two interfaces and its own orientation of the contact, which takes the strain. The learned potential PET-MAD chose each cell's endings and arrangement. Our DFT code then relaxed all but the semiconductor's middle in r²SCAN (PAW, 480 eV). A barrier joins r²SCAN's Fermi level to the bulk's HSE06 band edges through the electrostatic potential in that middle, with spin–orbit coupling in the valence edge. It is the named face's, and the interface energy is the mean of that face's and the opposite one's. The interface energy is against the bulk semiconductor and the strained contact, whose strain energy is the learned potential's, at the chemical potentials given, which are in the middle of any range that is left free, and against the pure element for any added atoms. That with no reservoir has each cell at the potentials that favour it least, of those that the two crystals allow. A relaxation has settled once its forces are under 0.12 eV/Å and the next step promises under 0.03 eV, or once they are under 0.35 eV/Å and two steps have gained under 0.03 eV.", "check_against_measurements": {"summary": "This method failed its comparison with measurements on such contacts. Against 8 published barriers of cleanly laid or reacted contacts on bare 6H-SiC, it was 0.39 eV off (root mean square), and 0.18 eV too high on average. Seven more, on oxygen-covered 3C-SiC, were 0.71 eV too low. Over all 15, the difference between two contacts was 0.51 eV off, which is worse than the 0.41 eV of predicting none, and had the right sign in only 12 of 23 pairs that differ by 0.2 eV or more. Most compounds, and interface energies, are unchecked. The calculated gaps are 0.11 to 0.14 eV under the measured ones in Hara's thesis (Kyoto University). So these values are this method's, and aren't known to be a real contact's.", "properties": {}}, "notes": ["on this polar face the barrier is rough, as the potential's slope in the semiconductor's middle is followed in a straight line to the face", "every interface is clean and at 0 K; the search lets the outer 3 to 4 Å of each crystal mix, which for a reactive metal can take up most or all of the contact, as that may be only 11 Å thick", "the search is short and can miss the lowest arrangement, and the barriers have no image lowering or band bending", "the k-mesh is shifted to leave out the zone's centre, so states at a band's very edge aren't sampled; a negative barrier means that the Fermi level lies in the band, and its size is rough", "VASP supplied the band edges' small steps from the k-mesh to the true extrema, and the spin–orbit shift", "the search could add or remove outer atoms, so the element that meets the contact needn't be the one that usually ends this face"], "caution": "Some of these results are doubtful; see the notes after them.", "electron_barrier_eV": 1.83, "hole_barrier_eV": 1.31, "hse06_band_gap_eV": 3.14, "interface_energy_J_per_m2": 0.07, "interface_energy_with_no_reservoir_J_per_m2": 0.83, "values_are": "means over the cells", "cells_without_a_result": 0, "barrier_standard_error_eV": 0.16, "barrier_standard_error_is": "from the 0.27 eV by which such a contact's cells usually scatter", "chemical_potentials_against_the_elements_eV": {"Si": -0.36, "C": -0.36, "Pt": -0.28, "Sn": -0.85}, "cells": [{"contact_face": "(110)", "contact_strains_percent": [1.9, -6.4], "area_angstrom2": 65.5, "formula": "C64Pt45Si74Sn13", "electron_barrier_eV": 1.8, "hole_barrier_eV": 1.33, "interface_energy_J_per_m2": 0.46, "rough_electron_barrier_at_the_opposite_face_eV": 0.95, "k_mesh": [6, 2, 1], "largest_force_eV_per_angstrom": 0.093, "relaxation_settled": true, "thickest_mixed_layer_angstrom": 0.5, "contact_atoms": 58, "contact_atoms_over_3.6_angstrom_from_the_semiconductors": 35, "structure_from_the_learned_potential": {"lattice_angstrom": [[0.0, 5.327, 0.0], [-12.303, 0.0, 0.0], [-0.753, 2.114, 37.6]], "species": ["Pt", "Pt", "Pt", "Pt", "Pt", "Pt", "Sn", "Sn", "Pt", "Sn", "Pt", "Pt", "Pt", "Pt", "Pt", "Pt", "Pt", "Pt", "Pt", "Si", "Si", "Si", "Si", "Si", "Si", "Si", "Si", "C", "C", "C", "C", "C", "C", "C", "C", "Si", "Si", "Si", "Si", "Si", "Si", "Si", "Si", "C", "C", "C", "C", "C", "C", "C", "C", "Si", "Si", "Si", "Si", "Si", "Si", "Si", "Si", "C", "C", "C", "C", "C", "C", "C", "C", "Si", "Si", "Si", "Si", "Si", "Si", "Si", "Si", "C", "C", "C", "C", "C", "C", "C", "C", "Si", "Si", "Si", "Si", "Si", "Si", "Si", "Si", "C", "C", "C", "C", "C", "C", "C", "C", "Si", "Si", "Si", "Si", "Si", "Si", "Si", "Si", "C", "C", "C", "C", "C", "C", "C", "C", "Si", "Si", "Si", "Si", "Si", "Si", "Si", "Si", "C", "C", "C", "C", "C", "C", "C", "C", "Si", "Si", "Si", "Si", "Si", "Si", "Si", "Si", "C", "C", "C", "C", "C", "C", "C", "C", "Si", "Si", "Si", "Si", "Si", "Si", "Si", "Si", "Pt", "Pt", "Pt", "Pt", "Pt", "Pt", "Pt", "Pt", "Si", "Si", "Pt", "Sn", "Pt", "Pt", "Sn", "Sn", "Sn", "Pt", "Pt", "Pt", "Pt", "Pt", "Pt", "Pt", "Sn", "Pt", "Sn", "Pt", "Sn", "Pt", "Pt", "Pt", "Pt", "Pt", "Pt", "Pt", "Sn", "Pt", "Sn", "Pt", "Sn"], "cartesian_positions_angstrom": [[-12.062, 2.47, -14.83], [-7.94, 5.212, -14.501], [-3.853, 5.104, -14.495], [-3.82, 2.42, -14.806], [-12.104, 5.145, -14.76], [-7.958, 2.553, -14.261], [-1.771, 3.831, -13.54], [-10.129, 3.834, -13.332], [-10.18, 1.137, -13.26], [-5.833, 3.852, -13.211], [-1.711, 1.176, -13.174], [-5.821, 1.134, -13.059], [-12.155, 0.012, -11.337], [-3.545, 5.315, -11.389], [-7.493, 2.521, -11.189], [-8.892, 5.272, -11.13], [-4.533, 2.59, -11.064], [-11.016, 2.577, -11.039], [-1.657, 3.061, -11.066], [-10.639, 4.451, -9.801], [-9.22, 1.808, -9.812], [-6.063, 1.434, -9.743], [-1.638, 4.885, -9.733], [-4.945, 4.478, -9.711], [-2.9, 1.626, -9.703], [-7.34, 4.407, -9.71], [-0.344, 1.674, -9.704], [-10.755, 4.457, -7.928], [-9.222, 1.779, -7.928], [-6.141, 1.747, -7.879], [-1.551, 4.477, -7.87], [-4.61, 4.43, -7.857], [-7.666, 4.414, -7.86], [-0.031, 1.781, -7.856], [-3.083, 1.766, -7.84], [-0.01, 3.572, -7.28], [-10.771, 0.902, -7.274], [-3.073, 3.551, -7.254], [-9.219, 3.554, -7.265], [-7.687, 0.873, -7.251], [-4.609, 0.872, -7.213], [-6.138, 3.525, -7.223], [-1.55, 0.896, -7.172], [-12.3, 3.566, -5.375], [-1.54, 0.891, -5.31], [-9.23, 3.547, -5.372], [-10.767, 0.89, -5.376], [-6.151, 3.536, -5.342], [-7.696, 0.886, -5.359], [-3.074, 3.558, -5.358], [-4.617, 0.883, -5.333], [-10.763, 4.443, -4.73], [-12.3, 1.786, -4.723], [-7.692, 4.434, -4.724], [-9.233, 1.774, -4.727], [-4.615, 4.433, -4.713], [-6.156, 1.768, -4.712], [-1.538, 4.44, -4.713], [-3.08, 1.783, -4.71], [-10.765, 4.44, -2.836], [-12.303, 1.776, -2.836], [-7.69, 4.44, -2.836], [-9.227, 1.776, -2.836], [-4.614, 4.44, -2.836], [-6.152, 1.776, -2.836], [-1.538, 4.44, -2.836], [-3.076, 1.776, -2.836], [-9.227, 5.327, -2.205], [-10.765, 2.664, -2.205], [-6.152, 5.327, -2.205], [-7.69, 2.664, -2.205], [-3.076, 5.327, -2.205], [-4.614, 2.664, -2.205], [0.0, 0.0, -2.205], [-1.538, 2.664, -2.205], [-9.227, 5.327, -0.312], [-10.765, 2.664, -0.312], [-6.152, 5.327, -0.312], [-7.69, 2.664, -0.312], [-3.076, 5.327, -0.312], [-4.614, 2.664, -0.312], [0.0, 0.0, -0.312], [-1.538, 2.664, -0.312], [-10.765, 4.44, 0.312], [-12.303, 1.776, 0.312], [-7.69, 4.44, 0.312], [-9.227, 1.776, 0.312], [-4.614, 4.44, 0.312], [-6.152, 1.776, 0.312], [-1.538, 4.44, 0.312], [-3.076, 1.776, 0.312], [-10.765, 4.44, 2.199], [-12.303, 1.776, 2.199], [-7.69, 4.44, 2.199], [-9.227, 1.776, 2.199], [-4.614, 4.44, 2.199], [-6.152, 1.776, 2.199], [-1.538, 4.44, 2.199], [-3.076, 1.776, 2.199], [-12.303, 3.552, 2.83], [-1.538, 0.888, 2.83], [-9.227, 3.552, 2.83], [-10.765, 0.888, 2.83], [-6.152, 3.552, 2.83], [-7.69, 0.888, 2.83], [-3.076, 3.552, 2.83], [-4.614, 0.888, 2.83], [-12.302, 3.554, 4.724], [-1.537, 0.889, 4.721], [-9.223, 3.554, 4.728], [-10.763, 0.888, 4.725], [-6.15, 3.551, 4.729], [-7.689, 0.886, 4.724], [-3.078, 3.554, 4.726], [-4.612, 0.889, 4.721], [-10.764, 4.439, 5.351], [-12.303, 1.776, 5.348], [-7.685, 4.442, 5.357], [-9.225, 1.775, 5.348], [-4.616, 4.446, 5.356], [-6.15, 1.771, 5.351], [-1.538, 4.443, 5.347], [-3.075, 1.776, 5.346], [-3.074, 1.785, 7.224], [-9.227, 1.774, 7.233], [-1.537, 4.447, 7.229], [-12.303, 1.776, 7.236], [-10.764, 4.435, 7.239], [-6.154, 1.777, 7.245], [-7.686, 4.447, 7.252], [-4.616, 4.453, 7.25], [-4.61, 2.668, 7.857], [-1.542, 2.672, 7.859], [-7.693, 2.665, 7.868], [-10.762, 2.655, 7.868], [-9.234, 5.33, 7.876], [-12.302, 5.326, 7.871], [-3.066, 0.015, 7.868], [-6.152, 0.01, 7.908], [-1.555, 2.676, 9.739], [-4.606, 2.678, 9.731], [-7.688, 2.668, 9.751], [-10.763, 2.63, 9.762], [-12.293, 5.324, 9.768], [-9.249, 5.324, 9.773], [-3.06, 0.017, 9.761], [-6.151, 0.02, 9.849], [-6.133, 1.848, 10.438], [-0.028, 1.784, 10.387], [-10.775, 4.398, 10.407], [-7.724, 4.431, 10.409], [-4.576, 4.438, 10.384], [-3.084, 1.794, 10.434], [-1.526, 4.437, 10.428], [-9.211, 1.771, 10.424], [-6.041, 2.359, 12.744], [-10.883, 3.811, 12.71], [-0.508, 1.893, 12.649], [-8.147, 4.362, 12.69], [-4.064, 4.342, 12.674], [-1.331, 4.58, 12.76], [-8.815, 1.709, 12.728], [-3.197, 1.693, 12.785], [-6.127, 0.068, 12.964], [-10.87, 0.734, 13.131], [-1.538, 0.894, 15.027], [-4.271, 0.809, 15.096], [-7.05, 0.764, 15.065], [-10.938, 0.71, 15.476], [-2.273, 3.482, 15.244], [-10.763, 3.343, 15.51], [-6.694, 3.387, 15.547], [-0.423, 1.937, 17.242], [-0.481, 4.559, 16.993], [-4.66, 1.549, 17.56], [-4.435, 4.091, 16.801], [-8.785, 1.995, 16.909], [-8.751, 4.662, 16.756], [-2.544, 3.22, 18.655], [-2.4, 0.538, 18.424], [-6.69, 3.293, 18.447], [-6.938, 0.59, 18.414], [-10.659, 3.423, 18.517], [-10.656, 0.712, 18.558], [-0.443, 4.706, 19.926], [-0.344, 2.045, 20.051], [-4.702, 4.92, 19.687], [-4.748, 2.277, 20.252], [-8.64, 4.592, 20.085], [-8.672, 1.938, 20.014], [-2.61, 0.692, 21.255], [-2.555, 3.354, 21.417], [-6.651, 0.63, 21.523], [-6.781, 3.32, 21.639], [-10.675, 0.596, 21.498], [-10.636, 3.278, 21.504]]}, "structure_relaxed_in_r2scan": {"lattice_angstrom": [[0.0, 5.327, 0.0], [-12.303, 0.0, 0.0], [-0.736, 2.087, 37.693]], "species": ["Pt", "Pt", "Pt", "Pt", "Pt", "Pt", "Sn", "Sn", "Pt", "Sn", "Pt", "Pt", "Pt", "Pt", "Pt", "Pt", "Pt", "Pt", "Pt", "Si", "Si", "Si", "Si", "Si", "Si", "Si", "Si", "C", "C", "C", "C", "C", "C", "C", "C", "Si", "Si", "Si", "Si", "Si", "Si", "Si", "Si", "C", "C", "C", "C", "C", "C", "C", "C", "Si", "Si", "Si", "Si", "Si", "Si", "Si", "Si", "C", "C", "C", "C", "C", "C", "C", "C", "Si", "Si", "Si", "Si", "Si", "Si", "Si", "Si", "C", "C", "C", "C", "C", "C", "C", "C", "Si", "Si", "Si", "Si", "Si", "Si", "Si", "Si", "C", "C", "C", "C", "C", "C", "C", "C", "Si", "Si", "Si", "Si", "Si", "Si", "Si", "Si", "C", "C", "C", "C", "C", "C", "C", "C", "Si", "Si", "Si", "Si", "Si", "Si", "Si", "Si", "C", "C", "C", "C", "C", "C", "C", "C", "Si", "Si", "Si", "Si", "Si", "Si", "Si", "Si", "C", "C", "C", "C", "C", "C", "C", "C", "Si", "Si", "Si", "Si", "Si", "Si", "Si", "Si", "Pt", "Pt", "Pt", "Pt", "Pt", "Pt", "Pt", "Pt", "Si", "Si", "Pt", "Sn", "Pt", "Pt", "Sn", "Sn", "Sn", "Pt", "Pt", "Pt", "Pt", "Pt", "Pt", "Pt", "Sn", "Pt", "Sn", "Pt", "Sn", "Pt", "Pt", "Pt", "Pt", "Pt", "Pt", "Pt", "Sn", "Pt", "Sn", "Pt", "Sn"], "cartesian_positions_angstrom": [[-12.094, 2.482, -14.855], [-7.936, 5.257, -14.521], [-3.87, 5.122, -14.591], [-3.844, 2.444, -14.908], [-12.142, 5.157, -14.747], [-7.948, 2.62, -14.183], [-1.828, 3.847, -13.544], [-10.18, 3.844, -13.327], [-10.154, 1.149, -13.276], [-5.773, 3.874, -13.182], [-1.796, 1.201, -13.203], [-5.812, 1.155, -13.126], [-12.2, 0.012, -11.361], [-3.547, 5.336, -11.363], [-7.477, 2.515, -11.184], [-8.903, 5.269, -11.12], [-4.505, 2.586, -11.047], [-10.971, 2.52, -11.02], [-1.649, 3.035, -11.077], [-10.672, 4.449, -9.836], [-9.188, 1.797, -9.798], [-6.051, 1.461, -9.734], [-1.633, 4.866, -9.742], [-4.956, 4.47, -9.71], [-2.859, 1.621, -9.677], [-7.362, 4.371, -9.716], [-0.334, 1.677, -9.696], [-10.755, 4.457, -7.942], [-9.21, 1.77, -7.916], [-6.14, 1.746, -7.863], [-1.547, 4.475, -7.872], [-4.62, 4.437, -7.851], [-7.664, 4.409, -7.856], [-0.026, 1.773, -7.849], [-3.081, 1.766, -7.82], [-0.006, 3.568, -7.287], [-10.766, 0.898, -7.277], [-3.076, 3.556, -7.258], [-9.22, 3.55, -7.273], [-7.682, 0.868, -7.245], [-4.61, 0.877, -7.206], [-6.14, 3.522, -7.215], [-1.547, 0.892, -7.172], [-12.299, 3.559, -5.374], [-1.537, 0.892, -5.307], [-9.231, 3.548, -5.37], [-10.762, 0.888, -5.372], [-6.148, 3.539, -5.332], [-7.691, 0.881, -5.352], [-3.073, 3.554, -5.354], [-4.614, 0.884, -5.327], [-10.766, 4.441, -4.733], [-12.296, 1.783, -4.726], [-7.692, 4.432, -4.725], [-9.229, 1.773, -4.729], [-4.609, 4.434, -4.715], [-6.153, 1.768, -4.712], [-1.535, 4.438, -4.72], [-3.077, 1.781, -4.711], [-10.765, 4.44, -2.836], [-12.303, 1.776, -2.836], [-7.69, 4.44, -2.836], [-9.227, 1.776, -2.836], [-4.614, 4.44, -2.836], [-6.152, 1.776, -2.836], [-1.538, 4.44, -2.836], [-3.076, 1.776, -2.836], [-9.227, 5.327, -2.205], [-10.765, 2.664, -2.205], [-6.152, 5.327, -2.205], [-7.69, 2.664, -2.205], [-3.076, 5.327, -2.205], [-4.614, 2.664, -2.205], [0.0, 0.0, -2.205], [-1.538, 2.664, -2.205], [-9.227, 5.327, -0.312], [-10.765, 2.664, -0.312], [-6.152, 5.327, -0.312], [-7.69, 2.664, -0.312], [-3.076, 5.327, -0.312], [-4.614, 2.664, -0.312], [0.0, 0.0, -0.312], [-1.538, 2.664, -0.312], [-10.765, 4.44, 0.312], [-12.303, 1.776, 0.312], [-7.69, 4.44, 0.312], [-9.227, 1.776, 0.312], [-4.614, 4.44, 0.312], [-6.152, 1.776, 0.312], [-1.538, 4.44, 0.312], [-3.076, 1.776, 0.312], [-10.765, 4.44, 2.199], [-12.303, 1.776, 2.199], [-7.69, 4.44, 2.199], [-9.227, 1.776, 2.199], [-4.614, 4.44, 2.199], [-6.152, 1.776, 2.199], [-1.538, 4.44, 2.199], [-3.076, 1.776, 2.199], [-12.303, 3.552, 2.83], [-1.538, 0.888, 2.83], [-9.227, 3.552, 2.83], [-10.765, 0.888, 2.83], [-6.152, 3.552, 2.83], [-7.69, 0.888, 2.83], [-3.076, 3.552, 2.83], [-4.614, 0.888, 2.83], [-12.303, 3.553, 4.719], [-1.537, 0.891, 4.716], [-9.225, 3.554, 4.721], [-10.766, 0.888, 4.719], [-6.15, 3.553, 4.724], [-7.688, 0.89, 4.718], [-3.076, 3.556, 4.721], [-4.613, 0.891, 4.717], [-10.765, 4.439, 5.347], [-12.304, 1.777, 5.348], [-7.686, 4.445, 5.352], [-9.227, 1.777, 5.343], [-4.614, 4.446, 5.353], [-6.15, 1.775, 5.349], [-1.537, 4.444, 5.348], [-3.075, 1.779, 5.344], [-3.075, 1.781, 7.221], [-9.226, 1.776, 7.222], [-1.534, 4.448, 7.23], [-12.306, 1.778, 7.232], [-10.765, 4.436, 7.231], [-6.147, 1.777, 7.233], [-7.684, 4.447, 7.24], [-4.613, 4.452, 7.24], [-4.607, 2.672, 7.86], [-1.546, 2.673, 7.861], [-7.687, 2.665, 7.852], [-10.762, 2.656, 7.863], [-9.232, 5.33, 7.86], [-12.299, 5.329, 7.871], [-3.067, 0.012, 7.87], [-6.147, 0.011, 7.895], [-1.553, 2.682, 9.743], [-4.603, 2.683, 9.734], [-7.69, 2.67, 9.728], [-10.758, 2.641, 9.76], [-12.289, 5.33, 9.769], [-9.241, 5.328, 9.749], [-3.055, 0.025, 9.764], [-6.148, 0.024, 9.826], [-6.14, 1.849, 10.426], [-0.024, 1.789, 10.376], [-10.763, 4.411, 10.399], [-7.716, 4.433, 10.381], [-4.578, 4.446, 10.385], [-3.084, 1.802, 10.441], [-1.522, 4.445, 10.429], [-9.206, 1.769, 10.398], [-6.072, 2.38, 12.722], [-10.873, 3.9, 12.71], [-0.501, 1.944, 12.63], [-8.166, 4.322, 12.643], [-4.112, 4.361, 12.685], [-1.368, 4.632, 12.763], [-8.789, 1.67, 12.686], [-3.231, 1.692, 12.799], [-6.178, 0.096, 12.982], [-10.867, 0.816, 13.161], [-1.519, 0.928, 15.031], [-4.274, 0.79, 15.163], [-7.034, 0.793, 15.089], [-11.009, 0.659, 15.496], [-2.299, 3.496, 15.18], [-10.801, 3.297, 15.506], [-6.623, 3.415, 15.516], [-0.444, 1.888, 17.313], [-0.55, 4.492, 17.002], [-4.636, 1.553, 17.62], [-4.402, 4.078, 16.846], [-8.779, 2.014, 16.85], [-8.731, 4.672, 16.73], [-2.523, 3.176, 18.748], [-2.419, 0.49, 18.48], [-6.737, 3.262, 18.45], [-6.94, 0.561, 18.418], [-10.642, 3.426, 18.504], [-10.633, 0.704, 18.534], [-0.39, 4.722, 19.959], [-0.274, 2.059, 20.134], [-4.742, 4.888, 19.741], [-4.767, 2.245, 20.284], [-8.65, 4.529, 20.159], [-8.692, 1.869, 20.016], [-2.595, 0.669, 21.268], [-2.545, 3.327, 21.47], [-6.689, 0.639, 21.572], [-6.799, 3.322, 21.687], [-10.641, 0.572, 21.599], [-10.612, 3.26, 21.594]]}}, {"contact_face": "(100)", "contact_strains_percent": [-2.8, -6.4], "area_angstrom2": 73.7, "formula": "C81Pt52Si91Sn15", "electron_barrier_eV": 1.72, "hole_barrier_eV": 1.41, "interface_energy_J_per_m2": 0.48, "rough_electron_barrier_at_the_opposite_face_eV": 1.04, "k_mesh": [6, 2, 1], "largest_force_eV_per_angstrom": 0.069, "relaxation_settled": true, "thickest_mixed_layer_angstrom": 0.2, "contact_atoms": 67, "contact_atoms_over_3.6_angstrom_from_the_semiconductors": 47, "structure_from_the_learned_potential": {"lattice_angstrom": [[0.0, 5.327, 0.0], [-13.841, -2.664, 0.0], [1.575, 0.677, 39.61]], "species": ["Sn", "Sn", "Sn", "Sn", "Pt", "Sn", "Pt", "Pt", "Pt", "Pt", "Pt", "Pt", "Pt", "Pt", "Pt", "Pt", "Pt", "Pt", "Si", "Si", "Si", "Si", "Si", "Si", "Si", "Si", "Si", "C", "C", "C", "C", "C", "C", "C", "C", "C", "Si", "Si", "Si", "Si", "Si", "Si", "Si", "Si", "Si", "C", "C", "C", "C", "C", "C", "C", "C", "C", "Si", "Si", "Si", "Si", "Si", "Si", "Si", "Si", "Si", "C", "C", "C", "C", "C", "C", "C", "C", "C", "Si", "Si", "Si", "Si", "Si", "Si", "Si", "Si", "Si", "C", "C", "C", "C", "C", "C", "C", "C", "C", "Si", "Si", "Si", "Si", "Si", "Si", "Si", "Si", "Si", "C", "C", "C", "C", "C", "C", "C", "C", "C", "Si", "Si", "Si", "Si", "Si", "Si", "Si", "Si", "Si", "C", "C", "C", "C", "C", "C", "C", "C", "C", "Si", "Si", "Si", "Si", "Si", "Si", "Si", "Si", "Si", "C", "C", "C", "C", "C", "C", "C", "C", "C", "Si", "Si", "Si", "Si", "Si", "Si", "Si", "Si", "Si", "C", "C", "C", "C", "C", "C", "C", "C", "C", "Si", "Si", "Si", "Si", "Si", "Si", "Si", "Si", "Si", "C", "C", "C", "C", "C", "C", "C", "C", "C", "Si", "Si", "Si", "Si", "Si", "Si", "Si", "Si", "Si", "Pt", "Pt", "Pt", "Pt", "Pt", "Pt", "Pt", "Pt", "Pt", "Si", "Pt", "Pt", "Pt", "Pt", "Pt", "Sn", "Sn", "Sn", "Sn", "Sn", "Pt", "Pt", "Pt", "Pt", "Pt", "Pt", "Pt", "Pt", "Pt", "Pt", "Pt", "Sn", "Pt", "Sn", "Pt", "Sn", "Pt", "Sn", "Pt", "Sn", "Pt", "Pt", "Pt", "Pt", "Pt", "Pt", "Pt", "Pt", "Pt", "Pt"], "cartesian_positions_angstrom": [[-7.799, 2.415, -16.115], [-10.312, -0.23, -16.156], [-13.438, 2.377, -16.118], [-2.076, 2.342, -16.095], [-4.78, 2.55, -16.1], [-5.5, -0.188, -15.916], [-10.549, 2.439, -15.989], [-2.784, -0.294, -16.066], [-13.125, -0.349, -15.915], [-6.457, 3.338, -13.817], [-9.24, -1.403, -13.837], [-7.333, 0.68, -13.774], [-2.797, 3.382, -13.687], [-0.024, 3.9, -13.69], [-12.01, -1.926, -13.745], [-11.123, 0.741, -13.709], [-4.569, 1.232, -13.677], [-1.809, 0.704, -13.692], [-9.229, 0.343, -12.305], [-8.009, 2.487, -12.293], [-10.461, 2.512, -12.27], [-5.836, -0.212, -12.242], [-4.633, 3.017, -12.219], [-3.364, -0.178, -12.216], [-12.622, -0.18, -12.217], [-1.254, 2.49, -12.214], [-13.822, -2.318, -12.214], [-9.23, 0.008, -10.433], [-7.7, 2.654, -10.426], [-6.146, -0.01, -10.397], [-10.754, 2.657, -10.409], [-4.618, 2.671, -10.374], [-3.084, -0.007, -10.372], [-12.316, -0.008, -10.373], [-1.531, 2.655, -10.366], [-13.838, -2.652, -10.368], [-7.696, -0.894, -9.807], [-6.16, 1.772, -9.79], [-10.762, -0.89, -9.795], [-3.079, 1.775, -9.767], [-12.297, 1.775, -9.78], [-1.536, 4.438, -9.768], [-9.226, 1.771, -9.742], [-4.618, 4.438, -9.708], [-13.84, -0.888, -9.696], [-7.693, -0.894, -7.909], [-6.157, 1.772, -7.898], [-10.762, -0.89, -7.901], [-3.078, 1.775, -7.881], [-12.3, 1.775, -7.89], [-1.537, 4.439, -7.881], [-9.227, 1.77, -7.872], [-4.617, 4.439, -7.848], [-13.841, -0.889, -7.838], [-7.689, 0.879, -7.248], [-9.227, -1.777, -7.249], [-6.161, 3.546, -7.243], [-10.766, 0.883, -7.244], [-4.618, 0.892, -7.236], [-12.294, -1.779, -7.237], [-3.073, 3.55, -7.232], [-13.838, 0.893, -7.231], [-1.543, 0.885, -7.228], [-1.54, 0.887, -5.344], [-12.298, -1.777, -5.35], [-13.84, 0.892, -5.346], [-9.226, -1.776, -5.358], [-10.765, 0.885, -5.354], [-6.156, 3.549, -5.354], [-7.688, 0.884, -5.357], [-3.074, 3.551, -5.346], [-4.616, 0.891, -5.349], [-13.84, -0.888, -4.721], [-10.763, -0.889, -4.721], [-12.3, 1.775, -4.719], [-7.691, -0.89, -4.722], [-9.227, 1.774, -4.725], [-4.616, 4.439, -4.723], [-6.154, 1.775, -4.72], [-1.538, 4.439, -4.716], [-3.077, 1.776, -4.717], [-13.841, -0.888, -2.836], [-10.765, -0.888, -2.836], [-12.303, 1.776, -2.836], [-7.69, -0.888, -2.836], [-9.227, 1.776, -2.836], [-4.614, 4.44, -2.836], [-6.152, 1.776, -2.836], [-1.538, 4.44, -2.836], [-3.076, 1.776, -2.836], [-12.303, 0.0, -2.205], [-9.227, 0.0, -2.205], [-10.765, 2.664, -2.205], [-6.152, 0.0, -2.205], [-7.69, 2.664, -2.205], [-3.076, 0.0, -2.205], [-4.614, 2.664, -2.205], [0.0, 0.0, -2.205], [-1.538, 2.664, -2.205], [-12.303, 0.0, -0.312], [-9.227, 0.0, -0.312], [-10.765, 2.664, -0.312], [-6.152, 0.0, -0.312], [-7.69, 2.664, -0.312], [-3.076, 0.0, -0.312], [-4.614, 2.664, -0.312], [0.0, 0.0, -0.312], [-1.538, 2.664, -0.312], [-13.841, -0.888, 0.312], [-10.765, -0.888, 0.312], [-12.303, 1.776, 0.312], [-7.69, -0.888, 0.312], [-9.227, 1.776, 0.312], [-4.614, 4.44, 0.312], [-6.152, 1.776, 0.312], [-1.538, 4.44, 0.312], [-3.076, 1.776, 0.312], [-13.841, -0.888, 2.199], [-10.765, -0.888, 2.199], [-12.303, 1.776, 2.199], [-7.69, -0.888, 2.199], [-9.227, 1.776, 2.199], [-4.614, 4.44, 2.199], [-6.152, 1.776, 2.199], [-1.538, 4.44, 2.199], [-3.076, 1.776, 2.199], [-1.538, 0.888, 2.83], [-12.303, -1.776, 2.83], [-13.841, 0.888, 2.83], [-9.227, -1.776, 2.83], [-10.765, 0.888, 2.83], [-6.152, 3.552, 2.83], [-7.69, 0.888, 2.83], [-3.076, 3.552, 2.83], [-4.614, 0.888, 2.83], [-1.538, 0.891, 4.719], [-12.302, -1.772, 4.718], [-13.841, 0.891, 4.719], [-9.224, -1.775, 4.727], [-10.762, 0.892, 4.724], [-6.153, 3.55, 4.731], [-7.688, 0.884, 4.732], [-3.077, 3.555, 4.722], [-4.617, 0.89, 4.726], [-13.84, -0.885, 5.345], [-10.765, -0.886, 5.347], [-12.304, 1.78, 5.346], [-7.688, -0.893, 5.366], [-9.223, 1.778, 5.357], [-4.616, 4.442, 5.353], [-6.154, 1.774, 5.364], [-1.537, 4.443, 5.346], [-3.075, 1.778, 5.344], [-3.071, 1.779, 7.223], [-1.537, 4.445, 7.227], [-10.768, -0.885, 7.227], [-13.839, -0.881, 7.226], [-12.308, 1.782, 7.227], [-4.617, 4.444, 7.243], [-9.222, 1.777, 7.246], [-6.153, 1.773, 7.263], [-7.688, -0.899, 7.266], [-10.77, 2.666, 7.86], [-4.599, 2.664, 7.862], [-1.534, 2.668, 7.86], [-3.07, 0.007, 7.862], [-12.304, 0.009, 7.864], [-9.237, -0.001, 7.871], [-0.003, 0.01, 7.867], [-6.154, -0.004, 7.898], [-7.692, 2.651, 7.918], [-10.783, 2.667, 9.738], [-1.526, 2.672, 9.742], [-3.065, 0.006, 9.746], [-9.253, -0.01, 9.748], [-4.57, 2.667, 9.746], [-12.3, 0.022, 9.753], [-0.016, 0.025, 9.762], [-6.155, -0.01, 9.821], [-7.693, 2.628, 9.864], [-4.573, 4.437, 10.4], [-1.534, 4.433, 10.411], [-12.32, 1.8, 10.412], [-10.79, -0.901, 10.411], [-13.832, -0.856, 10.414], [-6.08, 1.787, 10.443], [-7.74, -0.89, 10.428], [-3.024, 1.757, 10.45], [-9.302, 1.742, 10.462], [-4.896, 1.918, 12.566], [-10.122, 1.508, 12.672], [-2.29, 1.517, 12.72], [-12.772, 2.002, 12.71], [-10.9, -1.135, 12.726], [-1.582, 4.194, 12.73], [-8.286, -0.848, 12.706], [-13.509, -0.649, 12.73], [-4.247, -0.849, 12.742], [-6.274, 0.051, 12.883], [-7.558, 1.969, 13.248], [-0.728, 0.421, 14.98], [-3.432, 3.091, 14.992], [-11.673, 0.394, 15.034], [-9.199, 3.313, 15.106], [-11.844, -2.266, 15.096], [-8.902, 0.607, 15.154], [-0.635, 3.085, 15.116], [-3.501, 0.443, 15.087], [-6.196, 3.078, 15.169], [-2.069, 4.425, 17.171], [-13.135, 1.775, 17.152], [-13.126, -0.887, 17.183], [-10.37, -0.837, 17.317], [-7.576, -0.828, 17.072], [-4.845, -0.899, 17.117], [-4.861, 1.745, 17.106], [-2.076, 1.76, 17.133], [-10.377, 1.817, 17.18], [-7.602, 1.83, 17.245], [-0.642, 0.455, 19.261], [-0.692, 3.11, 19.295], [-11.768, 0.548, 19.342], [-11.746, -2.151, 19.359], [-6.174, 0.412, 19.311], [-6.209, 3.098, 19.303], [-3.485, 3.072, 19.252], [-3.445, 0.424, 19.269], [-9.004, 3.107, 19.34], [-8.966, 0.448, 19.332], [-2.095, 4.462, 21.274], [-13.183, 1.771, 21.525], [-13.136, -0.897, 21.444], [-10.347, -0.868, 21.428], [-7.561, -0.886, 21.453], [-4.832, -0.882, 21.513], [-4.815, 1.781, 21.514], [-2.079, 1.797, 21.347], [-10.368, 1.792, 21.524], [-7.564, 1.784, 21.43]]}, "structure_relaxed_in_r2scan": {"lattice_angstrom": [[0.0, 5.327, 0.0], [-13.841, -2.664, 0.0], [1.583, 0.615, 39.656]], "species": ["Sn", "Sn", "Sn", "Sn", "Pt", "Sn", "Pt", "Pt", "Pt", "Pt", "Pt", "Pt", "Pt", "Pt", "Pt", "Pt", "Pt", "Pt", "Si", "Si", "Si", "Si", "Si", "Si", "Si", "Si", "Si", "C", "C", "C", "C", "C", "C", "C", "C", "C", "Si", "Si", "Si", "Si", "Si", "Si", "Si", "Si", "Si", "C", "C", "C", "C", "C", "C", "C", "C", "C", "Si", "Si", "Si", "Si", "Si", "Si", "Si", "Si", "Si", "C", "C", "C", "C", "C", "C", "C", "C", "C", "Si", "Si", "Si", "Si", "Si", "Si", "Si", "Si", "Si", "C", "C", "C", "C", "C", "C", "C", "C", "C", "Si", "Si", "Si", "Si", "Si", "Si", "Si", "Si", "Si", "C", "C", "C", "C", "C", "C", "C", "C", "C", "Si", "Si", "Si", "Si", "Si", "Si", "Si", "Si", "Si", "C", "C", "C", "C", "C", "C", "C", "C", "C", "Si", "Si", "Si", "Si", "Si", "Si", "Si", "Si", "Si", "C", "C", "C", "C", "C", "C", "C", "C", "C", "Si", "Si", "Si", "Si", "Si", "Si", "Si", "Si", "Si", "C", "C", "C", "C", "C", "C", "C", "C", "C", "Si", "Si", "Si", "Si", "Si", "Si", "Si", "Si", "Si", "C", "C", "C", "C", "C", "C", "C", "C", "C", "Si", "Si", "Si", "Si", "Si", "Si", "Si", "Si", "Si", "Pt", "Pt", "Pt", "Pt", "Pt", "Pt", "Pt", "Pt", "Pt", "Si", "Pt", "Pt", "Pt", "Pt", "Pt", "Sn", "Sn", "Sn", "Sn", "Sn", "Pt", "Pt", "Pt", "Pt", "Pt", "Pt", "Pt", "Pt", "Pt", "Pt", "Pt", "Sn", "Pt", "Sn", "Pt", "Sn", "Pt", "Sn", "Pt", "Sn", "Pt", "Pt", "Pt", "Pt", "Pt", "Pt", "Pt", "Pt", "Pt", "Pt"], "cartesian_positions_angstrom": [[-7.799, 2.438, -16.078], [-10.359, -0.202, -16.173], [-13.374, 2.396, -16.076], [-2.141, 2.261, -16.089], [-4.833, 2.631, -16.124], [-5.631, -0.156, -15.85], [-10.5, 2.467, -16.04], [-2.926, -0.337, -16.008], [-13.221, -0.336, -15.965], [-6.486, 3.325, -13.816], [-9.254, -1.396, -13.831], [-7.34, 0.676, -13.741], [-2.76, 3.36, -13.683], [-0.007, 3.891, -13.672], [-11.999, -1.923, -13.755], [-11.112, 0.747, -13.713], [-4.561, 1.255, -13.704], [-1.814, 0.674, -13.68], [-9.216, 0.344, -12.294], [-8.018, 2.488, -12.279], [-10.454, 2.512, -12.263], [-5.813, -0.214, -12.253], [-4.63, 3.026, -12.228], [-3.381, -0.188, -12.226], [-12.609, -0.181, -12.214], [-1.238, 2.473, -12.205], [-13.824, -2.308, -12.21], [-9.228, 0.011, -10.422], [-7.701, 2.658, -10.415], [-6.134, -0.01, -10.399], [-10.754, 2.66, -10.401], [-4.614, 2.666, -10.378], [-3.079, -0.009, -10.378], [-12.308, -0.008, -10.368], [-1.523, 2.652, -10.359], [-13.83, -2.652, -10.363], [-7.689, -0.889, -9.808], [-6.155, 1.772, -9.797], [-10.758, -0.889, -9.79], [-3.076, 1.772, -9.774], [-12.294, 1.775, -9.778], [-1.531, 4.437, -9.773], [-9.224, 1.774, -9.736], [-4.612, 4.434, -9.715], [-13.834, -0.89, -9.693], [-7.688, -0.89, -7.904], [-6.154, 1.773, -7.897], [-10.758, -0.89, -7.892], [-3.075, 1.774, -7.88], [-12.296, 1.776, -7.883], [-1.534, 4.44, -7.879], [-9.225, 1.773, -7.865], [-4.611, 4.438, -7.85], [-13.836, -0.887, -7.834], [-7.684, 0.882, -7.25], [-9.222, -1.774, -7.249], [-6.156, 3.546, -7.248], [-10.764, 0.884, -7.244], [-4.615, 0.892, -7.242], [-12.292, -1.779, -7.237], [-3.07, 3.549, -7.237], [-13.836, 0.895, -7.234], [-1.541, 0.885, -7.233], [-1.54, 0.886, -5.344], [-12.296, -1.778, -5.348], [-13.839, 0.892, -5.345], [-9.225, -1.776, -5.355], [-10.765, 0.885, -5.352], [-6.154, 3.549, -5.354], [-7.687, 0.884, -5.356], [-3.072, 3.55, -5.347], [-4.614, 0.891, -5.35], [-13.839, -0.888, -4.723], [-10.762, -0.889, -4.721], [-12.3, 1.775, -4.72], [-7.688, -0.89, -4.723], [-9.225, 1.774, -4.726], [-4.614, 4.439, -4.725], [-6.153, 1.775, -4.722], [-1.537, 4.44, -4.718], [-3.076, 1.776, -4.719], [-13.841, -0.888, -2.836], [-10.765, -0.888, -2.836], [-12.303, 1.776, -2.836], [-7.69, -0.888, -2.836], [-9.227, 1.776, -2.836], [-4.614, 4.44, -2.836], [-6.152, 1.776, -2.836], [-1.538, 4.44, -2.836], [-3.076, 1.776, -2.836], [-12.303, 0.0, -2.205], [-9.227, 0.0, -2.205], [-10.765, 2.664, -2.205], [-6.152, 0.0, -2.205], [-7.69, 2.664, -2.205], [-3.076, 0.0, -2.205], [-4.614, 2.664, -2.205], [0.0, 0.0, -2.205], [-1.538, 2.664, -2.205], [-12.303, 0.0, -0.312], [-9.227, 0.0, -0.312], [-10.765, 2.664, -0.312], [-6.152, 0.0, -0.312], [-7.69, 2.664, -0.312], [-3.076, 0.0, -0.312], [-4.614, 2.664, -0.312], [0.0, 0.0, -0.312], [-1.538, 2.664, -0.312], [-13.841, -0.888, 0.312], [-10.765, -0.888, 0.312], [-12.303, 1.776, 0.312], [-7.69, -0.888, 0.312], [-9.227, 1.776, 0.312], [-4.614, 4.44, 0.312], [-6.152, 1.776, 0.312], [-1.538, 4.44, 0.312], [-3.076, 1.776, 0.312], [-13.841, -0.888, 2.199], [-10.765, -0.888, 2.199], [-12.303, 1.776, 2.199], [-7.69, -0.888, 2.199], [-9.227, 1.776, 2.199], [-4.614, 4.44, 2.199], [-6.152, 1.776, 2.199], [-1.538, 4.44, 2.199], [-3.076, 1.776, 2.199], [-1.538, 0.888, 2.83], [-12.303, -1.776, 2.83], [-13.841, 0.888, 2.83], [-9.227, -1.776, 2.83], [-10.765, 0.888, 2.83], [-6.152, 3.552, 2.83], [-7.69, 0.888, 2.83], [-3.076, 3.552, 2.83], [-4.614, 0.888, 2.83], [-1.535, 0.892, 4.717], [-12.302, -1.771, 4.717], [-13.841, 0.892, 4.718], [-9.225, -1.773, 4.723], [-10.764, 0.894, 4.721], [-6.152, 3.55, 4.727], [-7.688, 0.885, 4.728], [-3.076, 3.557, 4.721], [-4.614, 0.89, 4.723], [-13.838, -0.882, 5.346], [-10.766, -0.882, 5.344], [-12.305, 1.782, 5.345], [-7.688, -0.892, 5.36], [-9.224, 1.78, 5.352], [-4.615, 4.443, 5.351], [-6.153, 1.774, 5.358], [-1.536, 4.446, 5.345], [-3.073, 1.779, 5.342], [-3.067, 1.782, 7.219], [-1.534, 4.452, 7.226], [-10.769, -0.877, 7.222], [-13.836, -0.874, 7.229], [-12.308, 1.79, 7.228], [-4.615, 4.446, 7.24], [-9.225, 1.781, 7.238], [-6.151, 1.772, 7.254], [-7.689, -0.896, 7.258], [-10.769, 2.676, 7.854], [-4.599, 2.663, 7.854], [-1.533, 2.676, 7.857], [-3.068, 0.011, 7.859], [-12.301, 0.019, 7.868], [-9.236, 0.004, 7.863], [-0.001, 0.02, 7.873], [-6.155, -0.003, 7.892], [-7.691, 2.651, 7.903], [-10.776, 2.688, 9.729], [-1.527, 2.687, 9.738], [-3.064, 0.016, 9.744], [-9.244, 0.002, 9.744], [-4.574, 2.668, 9.74], [-12.297, 0.039, 9.762], [-0.007, 0.04, 9.775], [-6.156, -0.012, 9.811], [-7.691, 2.633, 9.844], [-4.573, 4.435, 10.386], [-1.532, 4.451, 10.407], [-12.297, 1.813, 10.42], [-10.782, -0.878, 10.408], [-13.839, -0.84, 10.417], [-6.092, 1.781, 10.426], [-7.738, -0.896, 10.41], [-3.031, 1.77, 10.436], [-9.295, 1.753, 10.441], [-4.885, 1.749, 12.539], [-10.168, 1.6, 12.622], [-2.265, 1.644, 12.708], [-12.798, 2.189, 12.699], [-10.86, -1.06, 12.735], [-1.574, 4.298, 12.731], [-8.232, -1.016, 12.714], [-13.469, -0.468, 12.712], [-4.248, -1.025, 12.724], [-6.248, -0.099, 12.766], [-7.562, 1.774, 13.143], [-0.698, 0.476, 14.952], [-3.499, 3.208, 15.139], [-11.725, 0.397, 15.006], [-9.089, 3.194, 15.102], [-11.785, -2.244, 15.112], [-8.932, 0.507, 15.109], [-0.709, 3.128, 15.125], [-3.474, 0.499, 14.984], [-6.223, 2.981, 15.121], [-2.069, 4.433, 17.292], [-13.158, 1.797, 17.078], [-13.134, -0.864, 17.228], [-10.356, -0.831, 17.268], [-7.561, -0.872, 17.056], [-4.858, -0.996, 17.271], [-4.858, 1.633, 17.034], [-2.073, 1.749, 17.1], [-10.389, 1.817, 17.157], [-7.608, 1.782, 17.226], [-0.589, 0.395, 19.312], [-0.712, 3.059, 19.328], [-11.801, 0.64, 19.318], [-11.729, -2.091, 19.344], [-6.211, 0.439, 19.312], [-6.217, 3.095, 19.343], [-3.478, 2.895, 19.282], [-3.472, 0.306, 19.33], [-9.026, 3.074, 19.313], [-8.982, 0.416, 19.349], [-2.096, 4.406, 21.294], [-13.219, 1.805, 21.713], [-13.128, -0.867, 21.392], [-10.35, -0.848, 21.417], [-7.562, -0.92, 21.479], [-4.833, -0.921, 21.48], [-4.836, 1.745, 21.644], [-2.092, 1.729, 21.456], [-10.397, 1.814, 21.544], [-7.594, 1.76, 21.43]]}}, {"contact_face": "(111)", "contact_strains_percent": [-6.4, -6.4], "area_angstrom2": 24.6, "formula": "C24Pt17Si29Sn4", "electron_barrier_eV": 1.96, "hole_barrier_eV": 1.18, "interface_energy_J_per_m2": -0.73, "rough_electron_barrier_at_the_opposite_face_eV": 1.01, "k_mesh": [6, 6, 1], "largest_force_eV_per_angstrom": 0.099, "relaxation_settled": true, "thickest_mixed_layer_angstrom": 1.9, "contact_atoms": 21, "contact_atoms_over_3.6_angstrom_from_the_semiconductors": 8, "structure_from_the_learned_potential": {"lattice_angstrom": [[0.0, 5.327, 0.0], [-4.614, -2.664, 0.0], [-1.832, -3.48, 37.692]], "species": ["Sn", "Pt", "Pt", "Pt", "Si", "Pt", "Pt", "Pt", "Si", "Si", "Si", "C", "C", "C", "Si", "Si", "Si", "C", "C", "C", "Si", "Si", "Si", "C", "C", "C", "Si", "Si", "Si", "C", "C", "C", "Si", "Si", "Si", "C", "C", "C", "Si", "Si", "Si", "C", "C", "C", "Si", "Si", "Si", "C", "C", "C", "Si", "Si", "Si", "C", "C", "C", "Si", "Si", "Si", "Pt", "Pt", "Pt", "Si", "Pt", "Pt", "Sn", "Pt", "Pt", "Pt", "Sn", "Pt", "Pt", "Pt", "Sn"], "cartesian_positions_angstrom": [[-0.758, 3.365, -14.934], [-3.631, 2.706, -15.116], [-2.685, -0.341, -13.925], [-0.557, 1.324, -13.298], [-2.849, 1.864, -13.083], [-3.385, -0.202, -11.241], [-1.532, 3.036, -11.271], [-4.279, 2.442, -11.179], [-0.302, 1.604, -9.745], [-1.543, -0.548, -9.735], [-2.749, 1.578, -9.714], [-0.012, 1.768, -7.881], [-1.543, -0.876, -7.875], [-3.064, 1.766, -7.868], [-4.616, 0.886, -7.268], [-3.078, 3.551, -7.264], [-1.536, 0.886, -7.193], [-1.535, 0.888, -5.326], [-3.075, -1.775, -5.365], [-4.613, 0.888, -5.369], [-4.609, -0.885, -4.719], [-1.536, 4.435, -4.719], [-3.079, 1.778, -4.72], [-4.614, -0.888, -2.836], [-1.538, 4.44, -2.836], [-3.076, 1.776, -2.836], [-3.076, 0.0, -2.205], [0.0, 0.0, -2.205], [-1.538, 2.664, -2.205], [-3.076, 0.0, -0.312], [0.0, 0.0, -0.312], [-1.538, 2.664, -0.312], [-4.614, -0.888, 0.312], [-1.538, 4.44, 0.312], [-3.076, 1.776, 0.312], [-4.614, -0.888, 2.199], [-1.538, 4.44, 2.199], [-3.076, 1.776, 2.199], [-1.538, 0.888, 2.83], [-3.076, -1.776, 2.83], [-4.614, 0.888, 2.83], [-1.535, 0.889, 4.724], [-3.074, -1.776, 4.724], [-4.616, 0.89, 4.724], [-4.609, -0.885, 5.351], [-1.541, 4.443, 5.354], [-3.076, 1.773, 5.349], [-3.076, 1.769, 7.234], [-4.606, -0.884, 7.239], [-1.542, -0.882, 7.242], [-1.539, 2.662, 7.855], [-4.609, 2.665, 7.861], [-3.076, 0.003, 7.904], [-1.539, 2.66, 9.726], [-4.606, 2.669, 9.738], [-3.076, 0.003, 9.842], [-1.501, 4.416, 10.393], [-3.07, 1.814, 10.424], [-0.036, 1.766, 10.427], [-1.046, 4.237, 12.686], [-0.388, 1.543, 12.734], [-3.041, 2.314, 12.739], [-3.021, 0.032, 13.262], [-1.527, 0.307, 15.154], [-3.674, -1.318, 15.257], [-1.198, 2.981, 15.304], [-2.187, -0.882, 17.685], [-2.222, 1.746, 17.509], [-4.477, 0.383, 17.642], [-4.49, -2.292, 18.018], [-3.952, 1.61, 20.956], [-3.749, -1.087, 20.407], [-1.557, 0.417, 20.277], [-1.465, 3.02, 19.93]]}, "structure_relaxed_in_r2scan": {"lattice_angstrom": [[0.0, 5.327, 0.0], [-4.614, -2.664, 0.0], [-1.945, -3.458, 37.8]], "species": ["Sn", "Pt", "Pt", "Pt", "Si", "Pt", "Pt", "Pt", "Si", "Si", "Si", "C", "C", "C", "Si", "Si", "Si", "C", "C", "C", "Si", "Si", "Si", "C", "C", "C", "Si", "Si", "Si", "C", "C", "C", "Si", "Si", "Si", "C", "C", "C", "Si", "Si", "Si", "C", "C", "C", "Si", "Si", "Si", "C", "C", "C", "Si", "Si", "Si", "C", "C", "C", "Si", "Si", "Si", "Pt", "Pt", "Pt", "Si", "Pt", "Pt", "Sn", "Pt", "Pt", "Pt", "Sn", "Pt", "Pt", "Pt", "Sn"], "cartesian_positions_angstrom": [[-0.696, 3.424, -14.868], [-3.571, 2.746, -15.097], [-2.694, -0.308, -13.877], [-0.556, 1.318, -13.3], [-2.835, 1.885, -13.083], [-3.413, -0.222, -11.216], [-1.534, 3.03, -11.298], [-4.277, 2.433, -11.173], [-0.317, 1.591, -9.724], [-1.553, -0.552, -9.746], [-2.747, 1.572, -9.716], [-0.023, 1.767, -7.867], [-1.55, -0.876, -7.881], [-3.072, 1.766, -7.87], [-4.625, 0.886, -7.27], [-3.085, 3.55, -7.269], [-1.546, 0.884, -7.19], [-1.543, 0.886, -5.322], [-3.081, -1.777, -5.364], [-4.62, 0.887, -5.364], [-4.614, -0.886, -4.722], [-1.543, 4.433, -4.721], [-3.085, 1.777, -4.722], [-4.614, -0.888, -2.836], [-1.538, 4.44, -2.836], [-3.076, 1.776, -2.836], [-3.076, 0.0, -2.205], [0.0, 0.0, -2.205], [-1.538, 2.664, -2.205], [-3.076, 0.0, -0.312], [0.0, 0.0, -0.312], [-1.538, 2.664, -0.312], [-4.614, -0.888, 0.312], [-1.538, 4.44, 0.312], [-3.076, 1.776, 0.312], [-4.614, -0.888, 2.199], [-1.538, 4.44, 2.199], [-3.076, 1.776, 2.199], [-1.538, 0.888, 2.83], [-3.076, -1.776, 2.83], [-4.614, 0.888, 2.83], [-1.534, 0.889, 4.718], [-3.075, -1.778, 4.719], [-4.615, 0.888, 4.718], [-4.608, -0.886, 5.349], [-1.54, 4.442, 5.348], [-3.075, 1.77, 5.346], [-3.073, 1.766, 7.226], [-4.605, -0.885, 7.231], [-1.541, -0.884, 7.232], [-1.538, 2.661, 7.848], [-4.607, 2.662, 7.85], [-3.074, 0.001, 7.897], [-1.538, 2.656, 9.716], [-4.602, 2.66, 9.724], [-3.072, -0.002, 9.833], [-1.5, 4.412, 10.383], [-3.067, 1.807, 10.416], [-0.032, 1.757, 10.409], [-1.04, 4.191, 12.667], [-0.372, 1.503, 12.714], [-3.034, 2.256, 12.737], [-3.018, -0.036, 13.218], [-1.548, 0.377, 15.091], [-3.63, -1.361, 15.273], [-1.097, 3.041, 15.262], [-2.108, -0.77, 17.626], [-2.294, 1.845, 17.406], [-4.469, 0.368, 17.616], [-4.462, -2.248, 18.218], [-4.05, 1.545, 21.088], [-3.764, -1.155, 20.634], [-1.625, 0.438, 20.423], [-1.499, 3.02, 19.887]]}}], "notes_on_the_results": {"notes": ["in 1 of its 3 cells the two crystals have mixed, so the interface isn't abrupt: the barrier there is that of the mixed layer found, and not of the contact's own crystal and face, and the interface energy includes the heat of that reaction, as far as this thin cell and short search let it go", "the search could add or remove atoms at the chemical potentials given, as if from a reservoir, and the interface energy includes what that gained; had the two crystals been their only source, with pure elements left over, the same cells would give 0.83 J/m², or less if those elements reacted in turn"]}, "run_times": ["structure search with the learned potential PET-MAD, 3 runs (74 to 239 atoms): 398 to 1,172 s each on 16 vCPUs (AMD EPYC).", "r²SCAN relaxation in our DFT code, 3 runs (74 to 239 atoms): 119 to 593 s each on 16 vCPUs (AMD EPYC).", "r²SCAN single point in our DFT code (196 atoms): 791 s on 16 vCPUs (AMD EPYC).", "r²SCAN single point in our DFT code, 2 runs (74 to 239 atoms): 66 to 295 s each on 16 vCPUs (AMD EPYC)."]}